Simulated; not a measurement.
{"formula": "La6RuAg5", "space_group": "Cmmm", "property": "Mössbauer parameters", "of": {"nucleus": "99Ru"}, "method": {"name": "r²SCAN", "program": "dft", "known_error": "In our tests its isomer shifts missed 11 measured ones by 0.06 mm/s on average, of a range of 1.9."}, "notes": ["The parameters are for atoms at rest. Velocities are for the γ ray of 89.4 keV. The coupling is eQVzz, for the excited level's tabulated quadrupole moment Q of +231 mb (Stone, IAEA, INDC(NDS)-0833, 2021).", "The isomer shift is against Ru metal, from the density at the nucleus by a straight line that is fitted to the measured shifts of 11 sites. Four of those are complex ions, which we calculated in salts of our own choice. We haven't compared this nucleus's calculated couplings with measured ones."], "values": {"sites": {"Ru": {"isomer_shift_mm_per_s": 0.15, "quadrupole_coupling_mm_per_s": 0.15, "Vzz_1e21_V_per_m2": 1.94, "asymmetry": 0.69, "Vzz_axis": "along b"}}}, "structure": {"cell": {"a": 5.29, "b": 15.972, "c": 7.583}, "sites": [["La", "4k", 0, 0, 0.2288], ["La", "8n", 0, 0.3462, 0.24], ["Ru", "2b", 0.5, 0, 0], ["Ag", "2c", 0.5, 0, 0.5], ["Ag", "4i", 0, 0.1836, 0], ["Ag", "4j", 0, 0.1711, 0.5]], "relaxed_in": "r²SCAN", "starting_structure": "a calculated one from the Alexandria database"}, "ground_state": {"method": "r²SCAN", "program": "dft", "energy_above_hull_meV_per_atom": 34, "magnetic_order": "none"}, "notes_on_the_results": {"notes": ["By Löwdin's projections, Ru's d orbitals hold 7.49 electrons, and dxy + dx²−y² − (dxz + dyz)/2 − dz² is +0.02, with z along the axis of Vzz. These counts move charge from anions to cations, so they compare only between sites with like neighbours, and to about 0.03 electron. A positive imbalance makes Vzz more positive, but uneven p orbitals, which aren't counted, often outweigh it."]}, "run_times": {"this_property": ["r²SCAN single point with electric field gradients, 2 runs (12 atoms): 11 s (320 k-points) and 30 s (576 k-points) on 16 vCPUs (AMD EPYC).", "r²SCAN single point (12 atoms, 320 k-points): 23 s on 16 vCPUs (AMD EPYC).", "Together these used 17 vCPU-minutes."]}}